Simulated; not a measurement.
{"formula": "Cs2Pb(NO3)2Cl2", "space_group": "I4_1/amd", "property": "orbital make-up of the electronic states", "method": {"name": "r²SCAN, with Löwdin's projections of the states", "program": "our DFT code", "known_error": "In our tests on 61 crystals, our DFT code and VASP agreed within 0.05 eV on a centre and 1 point on a share nine times in ten, but another choice of orbitals often changes a share by 10 to 60% of itself, and typically moves a centre by 0.1 eV, or by 0.3 for an early metal's d and 0.7 for a metal's p."}, "notes": ["Our DFT code projects the states on free atoms' orbitals, made orthogonal by Löwdin's method, and our own script averages over energy, so counts and shares are approximate.", "A shell's centre is the mean energy of the middle 80% of its filled states, over all its element's atoms, and its marks are the means around their 10% and 90% points. Its count includes its share of the bonds, so a formally empty shell has one too.", "What a shell has below the lowest energy that is counted, as in the 2s bands of N, O and F, is left out, so its count can be short.", "Energies are from the valence-band top, and states are counted down to −12 eV, or −17 for Cs 5p and Pb 6s. A shell may have gaps between its marks, so its centre is a mean and needn't be a level. Weight in a distant band can pull a mark far out, and the centre too.", "The shares of the highest filled and the lowest empty state are means over any states that are degenerate with them. Those within 0.3 eV can differ, since a flatter band nearby can outweigh that state.", "The rest of the states lies in shells that aren't named, such as most elements' outer s, or in no orbital, as between the atoms. Most metals' empty p shells aren't projected on, so their neighbours' counts and shares take in part of that weight.", "The empty d shell of Cs isn't projected on, so the other atoms' shares take in part of that weight.", "These states are calculated without spin–orbit coupling, which would split Cs 5p and Pb 6p.", "The remaining notes are on the crystal's structure and ground state.", "The gap in r²SCAN is typically 20 to 30% too narrow, by our tests.", "With spin–orbit coupling a gap in r²SCAN is usually too narrow, so it needn't be nearer the real one than the gap without."], "structure": {"origin_choice": 2, "cell": {"a": 5.714, "c": 32.814}, "sites": [["Cs", "8e", 0, 0.25, 0.3019], ["Pb", "4a", 0, 0.75, 0.125], ["N", "8e", 0, 0.25, 0.7778], ["Cl", "8e", 0, 0.25, 0.1153], ["O", "8e", 0, 0.25, 0.0099], ["O", "16h", 0, 0.0598, 0.7974]], "relaxed_in": "r²SCAN", "starting_structure": "a measured one from the Crystallography Open Database"}, "values": {"filled_shells": {"Cs 5p": {"electrons_per_atom": 6.0, "centre_eV": -6.95, "lower_mark_eV": -7.3, "upper_mark_eV": -6.7}, "Pb 6s": {"electrons_per_atom": 2.0, "centre_eV": -6.02, "lower_mark_eV": -8.1, "upper_mark_eV": -0.9}, "Pb 6p": {"electrons_per_atom": 0.9, "centre_eV": -3.3, "lower_mark_eV": -7.0, "upper_mark_eV": -1.8}, "N 2p": {"electrons_per_atom": 1.8, "centre_eV": -8.42, "lower_mark_eV": -9.0, "upper_mark_eV": -7.8}, "Cl 3p": {"electrons_per_atom": 5.6, "centre_eV": -2.01, "lower_mark_eV": -3.5, "upper_mark_eV": -1.4}, "O 2p": {"electrons_per_atom": 4.5, "centre_eV": -3.82, "lower_mark_eV": -8.8, "upper_mark_eV": -1.2}}, "shares_within_0.3_eV_of_the_valence_band_top_percent": {"Cl 3p": 61, "Pb 6s": 28, "O 2p": 8, "Pb 6p": 2, "the rest": 1}, "shares_within_0.3_eV_of_the_conduction_band_bottom_percent": {"O 2p": 52, "N 2p": 36, "Pb 6p": 5, "Cl 3p": 1, "the rest": 7}, "shares_of_the_highest_filled_state_percent": {"Cl 3p": 64, "Pb 6s": 29, "O 2p": 6, "the rest": 1}, "shares_of_the_lowest_empty_state_percent": {"O 2p": 47, "N 2p": 35, "Pb 6p": 7, "Cl 3p": 1, "the rest": 10}}, "ground_state": {"method": "r²SCAN", "program": "our DFT code", "energy_above_hull_meV_per_atom": 0, "magnetic_order": "none"}, "notes_on_the_results": {"notes": ["The highest energy at which Cs 5p holds most of the states is −6.61 eV, with no empty range between that and the next filled states."]}, "run_times": {"this_property": ["Our DFT code, r²SCAN single point with density of states (26 atoms, 5×5×5 k-mesh, 10×10×10 k-mesh for the density of states): 46 s on 16 vCPUs (AMD EPYC)."]}}